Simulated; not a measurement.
{"formula": "ScHf3Ni2", "space_group": "Pmc2_1", "property": "relaxed structure and formation energy", "method": {"name": "r²SCAN", "program": "dft", "known_error": "On alloys and other crystals with few anions or none in our tests, it missed measured formation enthalpies by 0.05 eV per atom and volumes by 1.5% on average. Its competing phases and elements may have used any of our builds. Put on one zero, their energies agreed within 0.13 meV per atom in nine of ten, but about one magnetic run in fifty ended in another state."}, "notes": ["A learned potential took the relaxation's first steps, and DFT finished it. No distortion of lower symmetry was looked for, except any that an order of spins or orbitals brings, so the crystal may be unstable against one.", "The values with spin–orbit coupling rest on a further run, with no atom moved. All the others leave it out.", "The hull is built from a list of measured and predicted phases of these elements, in the same method. Most of those were relaxed by a learned potential and then loosely by DFT, which in a few left the potential's cell as it was.", "In our tests the cohesive energies of 22 transition metals missed by 0.4 eV per atom on average, and a compound carries its elements' errors in proportion.", "The states at the Fermi level are averaged over about 0.1 eV.", "A label such as Hf1 counts that element's sites, in the structure's order.", "The formation energy is relative to hcp Sc (ferromagnetic in r²SCAN, unlike the real metal; the moments lower that metal by about 40 meV per Sc atom), hcp Hf and ferromagnetic fcc Ni.", "Our list of phases has no other structure of this formula, so none was compared."], "structure": {"cell": {"a": 4.465, "b": 7.745, "c": 6.326}, "sites": [["Sc", "2a", 0, 0.0742, 0], ["Hf", "2a", 0, 0.3337, 0.3644], ["Hf", "2b", 0.5, 0.1621, 0.6672], ["Hf", "2b", 0.5, 0.4261, 0.0286], ["Ni", "2a", 0, 0.3435, 0.7608], ["Ni", "2b", 0.5, 0.1635, 0.2704]], "relaxed_in": "r²SCAN", "before_relaxation": {"source": "a calculated one from the Alexandria database", "space_group": "Pmc2_1", "cell": {"a": 4.472, "b": 7.799, "c": 6.367}, "sites": [["Sc", "2a", 0, 0.0735, 0], ["Hf", "2a", 0, 0.3329, 0.364], ["Hf", "2b", 0.5, 0.164, 0.6668], ["Hf", "2b", 0.5, 0.4262, 0.0277], ["Ni", "2a", 0, 0.3444, 0.761], ["Ni", "2b", 0.5, 0.1618, 0.27]]}}, "values": {"formation_energy_eV_per_atom": -0.346, "energy_above_hull_meV_per_atom": 5, "cohesive_energy_eV_per_atom": 5.75, "band_gap_eV": 0.0, "states_at_fermi_level_per_eV_per_atom": 0.5, "unenhanced_sommerfeld_coefficient_mJ_per_K2_per_mol_of_atoms": 1.17, "density_g_per_cm3": 10.59, "volume_Å3_per_atom": 18.23, "magnetic_order": "none", "formation_energy_with_spin_orbit_eV_per_atom": -0.351, "band_gap_with_spin_orbit_eV": 0.0, "states_at_fermi_level_with_spin_orbit_per_eV_per_atom": 0.5, "dimensions_of_bonding": 3, "is_polar": true, "nearest_neighbours_Å": {"Hf–Ni": 2.51, "Sc–Ni": 2.58}, "neighbours": {"Sc": "5 Ni (1 at 2.58, 2 at 2.90 and 2 at 3.24 Å), 8 Hf at 3.06 to 3.53 Å and 2 Sc at 3.37 Å", "Hf1": "4 Ni (1 at 2.51, 1 at 2.58 and 2 at 2.66 Å), 2 Sc at 3.06 and 3.27 Å and 6 Hf (2 at 3.09, 2 at 3.16 and 2 at 3.23 Å)", "Hf2": "4 Ni (1 at 2.51, 1 at 2.60 and 2 at 2.70 Å), 4 Hf (1 at 3.07, 2 at 3.23 and 1 at 3.31 Å) and 4 Sc (2 at 3.07 and 2 at 3.14 Å)", "Hf3": "5 Ni (1 at 2.55, 2 at 2.87 and 2 at 3.21 Å), 8 Hf at 3.07 to 3.36 Å and 2 Sc at 3.53 Å", "Ni1": "8 Hf at 2.51 to 3.21 Å and 1 Sc at 2.58 Å", "Ni2": "5 Hf at 2.51 to 2.66 Å and 4 Sc (2 at 2.90 and 2 at 3.24 Å)"}, "shortest_distances_of_other_pairs_Å": {"Ni–Ni": 3.98}, "lowest_mixture_of_other_formulas": [{"formula": "ScHfNi", "space_group": "Pnma", "share_of_atoms": 0.5, "formation_energy_eV_per_atom": -0.369, "structure_is_by_analogy": true}, {"formula": "HfNi", "space_group": "Cmcm", "share_of_atoms": 0.333, "formation_energy_eV_per_atom": -0.5, "structure_is_from": "the Materials Project"}, {"formula": "Hf", "share_of_atoms": 0.167}], "energy_above_that_mixture_meV_per_atom": 5}, "notes_on_the_results": {"notes": ["The relaxed crystal is itself among the listed phases, one from Alexandria.", "No lower state came from starting with parallel or opposed spins."]}, "run_times": {"relaxation_and_ground_state": ["The learned potential PET-OMat, first guess at the structure, which DFT may not use (12 atoms): 13 s on 4 vCPUs (AMD EPYC).", "r²SCAN single point, 7 runs (12 atoms): from 34 s (160 k-points, light settings) to 1.7 min (144 k-points, spin-polarised, light settings) on 4 vCPUs (Intel Xeon), summing to 7.9 min.", "r²SCAN single point, 5 runs: from 28 s (12 atoms, 144 k-points, spin-polarised, light settings) to 72 s (24 atoms, 80 k-points, spin-polarised, light settings) on 16 vCPUs (Intel Xeon), summing to 4.0 min.", "r²SCAN relaxation (12 atoms, 168 k-points, 6 steps): 35 s on 16 vCPUs (Intel Xeon).", "r²SCAN single point with band energies (12 atoms, 200 k-points, bands at 198 k-points): 56 s on 16 vCPUs (Intel Xeon).", "r²SCAN single point with density of states (12 atoms, 108 k-points, 864-point k-mesh for the density of states): 51 s on 16 vCPUs (Intel Xeon).", "r²SCAN+SOC single point with density of states (12 atoms, 108 k-points, 864-point k-mesh for the density of states): 3.6 min on 16 vCPUs (Intel Xeon).", "Together these used 3.2 vCPU-hours."]}}